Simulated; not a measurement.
{"formula": "ZnP2S6", "space_group": "C2/c", "property": "effective masses", "method": {"name": "r²SCAN without spin–orbit coupling or phonons, as the bare bands' conductivity masses, averaged over each edge's carriers at 300 K", "program": "The DFT code and BoltzTraP2 26.3.1", "known_error": "In our tests against HSE06 with spin–orbit coupling, r²SCAN's mean masses were 8% off for the electrons of 12 semiconductors and 13% off for the holes of nine, which were mostly too light."}, "notes": ["A carrier's mass is the harmonic mean over directions.", "The distance to the next band is the least at one k-point, among the states within 0.1 eV of the edge.", "Coordinates of k are in the reciprocal axes of the conventional cell.", "The remaining notes are on the crystal's structure and ground state.", "The gap in r²SCAN is typically 20 to 30% too narrow, by our tests."], "values": {"electron_mass_mₑ": 0.86, "electron_masses_by_direction_mₑ": {"at 24° from [101]": 0.58, "at 20° from [10−1]": 0.92, "along b": 1.5}, "electron_density_of_states_mass_mₑ": 1.5, "effective_density_of_conduction_states_at_300_K_per_cm3": 4.8e+19, "conduction_bottom_at": "zone-boundary point k = (0, 1, 0)", "distance_to_the_next_conduction_band_eV": 0.19, "hole_mass_mₑ": 1.2, "hole_masses_by_direction_mₑ": {"normal to the bc plane": 0.65, "along b": 1.2, "along c": 7.1}, "hole_density_of_states_mass_mₑ": 2.4, "effective_density_of_valence_states_at_300_K_per_cm3": 9.3e+19, "valence_top_at": "zone-boundary point k = (0, 1, 0)", "distance_to_the_next_valence_band_eV": 0.17}, "structure": {"cell": {"a": 12.508, "b": 12.54, "c": 5.671, "beta": 116.63}, "sites": [["Zn", "4e", 0, 0.2132, 0.25], ["P", "8f", 0.219, 0.4152, 0.3005], ["S", "8f", 0.1067, 0.0864, 0.5923], ["S", "8f", 0.1299, 0.2854, 0.1034], ["S", "8f", 0.1515, 0.44, 0.5793]], "relaxed_in": "r²SCAN", "starting_structure": "a calculated one from the Alexandria database"}, "ground_state": {"method": "r²SCAN", "program": "dft", "energy_above_hull_meV_per_atom": 45, "magnetic_order": "none"}, "run_times": {"this_property": ["r²SCAN single point with band energies, 6 runs (18 atoms, 24 k-points): from 9 s (bands at 47 k-points) to 25 s (bands at 320 k-points) on 16 vCPUs (AMD EPYC), summing to 99 s.", "BoltzTraP2, band interpolation and Boltzmann transport (18 atoms, 7 bands, 607 irreducible k-points): 33 s on 4 vCPUs (AMD EPYC).", "Together these used 29 vCPU-minutes."]}}